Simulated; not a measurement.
{"formula": "Mg3InGa4", "space_group": "Pmma", "property": "electric field gradients and quadrupole couplings", "method": {"name": "r²SCAN", "program": "dft", "known_error": "In our tests on 74 crystals, 83 quadrupole couplings of various elements lay typically 10% from the measured ones, and within 25% four times in five, though small ones can be far off."}, "notes": ["The gradients are for atoms at rest. Vzz is the tensor's principal value of largest size. A coupling is the size of eQVzz/h, for the isotope's tabulated quadrupole moment Q (Stone, IAEA, INDC(NDS)-0833, 2021). A site's number counts its element's sites in the structure's order.", "Spin–orbit coupling is left out, which can move the gradients at and beside In. In our tests it moved some heavy elements' by next to nothing, and Bi's in Bi₂Se₃ by over half."], "caution": "Some of these results are doubtful; see the notes after them.", "values": {"sites": {"Mg1": {"Vzz_1e21_V_per_m2": 0.37, "asymmetry": 0.93, "isotope": "25Mg", "quadrupole_coupling_size_MHz": 1.77, "highest_NQR_line_MHz": 0.474}, "Mg2": {"Vzz_1e21_V_per_m2": 0.13, "asymmetry": 0.54, "isotope": "25Mg", "quadrupole_coupling_size_MHz": 0.607, "highest_NQR_line_MHz": 0.173}, "Mg3": {"Vzz_1e21_V_per_m2": -0.32, "asymmetry": 0.05, "isotope": "25Mg", "quadrupole_coupling_size_MHz": 1.52, "highest_NQR_line_MHz": 0.456}, "In": {"Vzz_1e21_V_per_m2": 2.68, "asymmetry": 0.32, "isotope": "115In", "quadrupole_coupling_size_MHz": 49.9, "highest_NQR_line_MHz": 8.25}, "Ga1": {"Vzz_1e21_V_per_m2": -2.9, "asymmetry": 0.38, "Vzz_axis": "at 90° to its shortest bond (to Ga)", "isotope": "69Ga", "quadrupole_coupling_size_MHz": 12.0, "highest_NQR_line_MHz": 6.14}, "Ga2": {"Vzz_1e21_V_per_m2": -2.75, "asymmetry": 0.24, "Vzz_axis": "at 36° to its shortest bond (to Mg)", "isotope": "69Ga", "quadrupole_coupling_size_MHz": 11.4, "highest_NQR_line_MHz": 5.75}}}, "structure": {"cell": {"a": 9.845, "b": 6.156, "c": 5.133}, "sites": [["Mg", "2a", 0, 0, 0], ["Mg", "2e", 0.25, 0, 0.3663], ["Mg", "2f", 0.25, 0.5, 0.3688], ["In", "2b", 0, 0.5, 0], ["Ga", "4h", 0, 0.2375, 0.5], ["Ga", "4k", 0.25, 0.2401, 0.8535]], "relaxed_in": "r²SCAN", "starting_structure": "a calculated one from the Alexandria database"}, "ground_state": {"method": "r²SCAN", "program": "dft", "energy_above_hull_meV_per_atom": 103, "magnetic_order": "none"}, "notes_on_the_results": {"notes": ["By Löwdin's projections, Ga1's p orbital along the axis of Vzz holds 0.99 electrons, and the two across it 0.74 each on average; Ga2's p orbital along the axis of Vzz holds 0.98 electrons, and the two across it 0.76 each on average. These counts move charge from anions to cations, so they compare only between sites with like neighbours, and to about 0.03 electron. In our tests such counts followed large changes of a gradient, but not always those of about 10%.", "At Mg1, Mg2, Mg3 and In, a coarser mesh of k-points may change the gradient by up to a quarter, or by 0.04 × 10²¹ V/m² where it is small.", "Where the asymmetry is near 1, Vzz's sign and axis say little."]}, "run_times": {"this_property": ["r²SCAN single point with electric field gradients, 2 runs (16 atoms): 21 s (288 k-points) and 26 s (630 k-points) on 16 vCPUs (Intel Xeon).", "r²SCAN single point (16 atoms, 288 k-points): 26 s on 16 vCPUs (Intel Xeon).", "Together these used 19 vCPU-minutes."]}}